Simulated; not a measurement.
{"series": "Competing phases: rutile TiO₂ with n times 1 Lu for Ti and 1 interstitial H, in the lowest arrangement found, stress-free", "what_changes": "the share", "about": "These values are gathered from the members' own records, and the series may have further members that aren't given here. A pair of members is compared in the methods that have both. The methods disagree on it if two put it in opposite orders, each by more than any stated margin, and it's otherwise too close to tell if one is within that margin. Signs are counted likewise. A percentage is null where the mean size is within the margin. Agreement between methods doesn't show that they're right.", "quantities": [{"quantity": "the anatase phase's energy over the rutile one's, in meV per formula unit", "methods_and_checks": [{"for": ["n = 0"], "about": "DFT in VASP at 0 K, in small ordered cells, from structures that the learned potential PET-MAD proposed. Each functional has its own relaxations, but for HSE06, which is on the r²SCAN+rVV10 structures. Of the checks against measurements that bear on such cells, r²SCAN+rVV10 passed none and missed 1, as the members' records say. Every method here puts undoped anatase, brookite and α-PbO₂-type TiO₂ below rutile, though all three are measured to lie above it."}, {"for": ["n = 1 in 16 formula units, Ti₁₅LuHO₃₂", "n = 1 in 8 formula units, Ti₇LuHO₁₆"], "about": "DFT in VASP at 0 K, in small ordered cells, from structures that the learned potential PET-MAD proposed. Each functional has its own relaxations, but for HSE06, which is on the r²SCAN+rVV10 structures. Of the checks against measurements that bear on such cells, r²SCAN+rVV10 passed none and missed 1, as the members' records say. A doped cell is one arrangement in one shape of cell, either of which can decide the sign of a change. Every method here puts undoped anatase, brookite and α-PbO₂-type TiO₂ below rutile, though all three are measured to lie above it."}], "members": [{"member": "n = 0", "r²SCAN+rVV10": -4.3, "PBEsol": -62.8, "LDA": -34.6, "HSE06": -91.3}, {"member": "n = 1 in 16 formula units, Ti₁₅LuHO₃₂", "r²SCAN+rVV10": 8.2, "PBEsol": -49.6, "LDA": -22.3, "HSE06": -79.8}, {"member": "n = 1 in 8 formula units, Ti₇LuHO₁₆", "r²SCAN+rVV10": 18.8, "PBEsol": -34.9, "LDA": -8.7, "HSE06": -64.5}], "agreement": {"margin": 1.5, "all methods": {"on_each_member's_sign": {"agree": 1, "disagree": 2}, "on_each_pair's_order": {"agree": 3, "disagree": 0}}, "PBEsol against r²SCAN+rVV10": {"on_each_member's_sign": {"agree": 1, "disagree": 2}, "on_each_pair's_order": {"agree": 3, "disagree": 0}, "mean_difference": -56.7, "mean_absolute_difference_as_percent_of_the_mean_size": 543.1, "mean_absolute_difference_in_changes_between_members_as_percent_of_their_mean_size": 20.8}, "LDA against r²SCAN+rVV10": {"on_each_member's_sign": {"agree": 1, "disagree": 2}, "on_each_pair's_order": {"agree": 3, "disagree": 0}, "mean_difference": -29.4, "mean_absolute_difference_as_percent_of_the_mean_size": 282.1, "mean_absolute_difference_in_changes_between_members_as_percent_of_their_mean_size": 13.0}, "HSE06 against r²SCAN+rVV10": {"on_each_member's_sign": {"agree": 1, "disagree": 2}, "on_each_pair's_order": {"agree": 3, "disagree": 0}, "mean_difference": -86.1, "mean_absolute_difference_as_percent_of_the_mean_size": 825.2, "mean_absolute_difference_in_changes_between_members_as_percent_of_their_mean_size": 20.3}}}]}